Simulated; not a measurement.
{"formula": "LaRh3Si2", "space_group": "Imma", "property": "Seebeck coefficient against doping and temperature", "of": {"carriers": "holes"}, "method": {"name": "Boltzmann equation at a constant relaxation time, on HSE06's bands with spin–orbit coupling, as our own script fitted them to its levels and r²SCAN's", "program": "Our DFT code and BoltzTraP2 26.3.1", "known_error": "In our tests on five undoped semimetals at 300 K, it had the wrong sign in two, and missed the measured coefficients by 8 to 79 μV/K, while it gave another, Fe₂VAl, a false gap of about 1 eV. In later tests with our DFT code on ScAs and WSi₂, whose bands overlap by over 1 eV, it had the right signs, and missed their small coefficients by up to 7 μV/K. Our only test on a doped crystal whose bands overlap by over 0.1 eV in r²SCAN was Cu₃SbSe₄, which is really a semiconductor, and there it missed measured coefficients by up to 370 μV/K."}, "notes": ["Each mass is that of one parabolic band with as many holes and the same conductivity or Seebeck coefficient. Those are of the holes alone, and count the undoped crystal's own among them.", "The values without an axis are for grains of all orientations side by side.", "While one sign of carrier conducts, the coefficient depends on how the relaxation time changes with energy, and not on its length. The second set of values has scattering in proportion to the density of states, which in doped crystals missed measurements by more, nearly always falling short, and sometimes had the wrong sign. Among undoped semimetals it had the measured sign in CoSi, NbP, NbAs, TaAs and ScAs, but on r²SCAN's bands not in Fe₂VAl.", "Doping only moves the Fermi level in the static crystal's bands, which is crude at 10²¹ per cm³. Phonon drag and polarons are left out, and whether the crystal can be so doped or so heated isn't calculated."], "caution": "Some of these results are doubtful; see the notes after them.", "structure": {"cell": {"a": 7.143, "b": 9.804, "c": 5.628}, "sites": [["La", "4e", 0, 0.25, 0.7096], ["Rh", "4c", 0.25, 0.25, 0.25], ["Rh", "8f", 0.2837, 0, 0], ["Si", "8h", 0, 0.0776, 0.1975]], "relaxed_in": "r²SCAN", "starting_structure": "a calculated one from the Materials Project"}, "values": {"seebeck_coefficient_microvolt_per_K": null}, "ground_state": {"method": "r²SCAN", "program": "our DFT code", "energy_above_hull_meV_per_atom": 0, "magnetic_order": "none"}, "notes_on_the_results": {"notes": ["The fit to HSE06's levels misses by more than our check allows. The interpolation misses further points by about 15 meV, which is more than our check allows. So the figures are only a guide, and aren't counted as this crystal's values.", "The bands are r²SCAN's, corrected by a fit to HSE06's own levels at 62 k-points. Near the edges the fit misses a point that is left out of it by about 32 meV, on average.", "The bands have an overlap of 0.95 eV, against an overlap of 0.86 eV in r²SCAN with spin–orbit coupling. A narrow gap or an overlap can change much with the method, and these results with it. HSE06 was made self-consistent on a thin k-mesh, which can widen a narrow gap by about 0.05 eV. HSE06 places f bands only roughly, so these results would be unreliable if the narrow f bands of La lay near a band edge, which this calculation doesn't tell.", "Within 0.3 eV of their top, the valence bands have maxima at a point near k = (0.31, 0.5, 0.5) (4 valleys), at a point near k = (0.27, 0, 0.06) (4 valleys, 0.08 eV lower) and at the zone-boundary point k = (0.5, 0, 0.5) (2 valleys, 0.29 eV lower). Here k is in the reciprocal axes of the conventional cell. Valleys with a barrier of under 15 meV between them count as one.", "BoltzTraP2 interpolated the bands from 762 k-points that symmetry leaves distinct, and misses further points in and around the overlap by about 15 meV.", "If the real crystal has a gap, even HSE06 may leave it too narrow or closed, since the structure was relaxed without one, which can move the bonds that set it.", "The undoped crystal's own electrons and holes change the coefficient by 10 μV/K or more up to 10²¹ per cm³ at 300 K, up to 10²¹ at 600 K and up to 10²¹ at 900 K, and the second set's often at heavier doping and lower temperature too. Those values hang on the overlap, and on giving electrons and holes the same relaxation time.", "The undoped values hang on the overlap, and the coefficient above all on the assumption that electrons and holes have the same relaxation time. At 300, 600 and 900 K the two sets disagree even in its sign, so the bands alone don't settle it.", "The highest power factor is sought among the dopings of 10¹⁷ to 10²¹ per cm³ that give the coefficient the carriers' own sign, and leave the Fermi level within 0.5 eV of the overlap. At 300, 600 and 900 K its coefficient is under 100 μV/K in size, so the carriers' own conduction of heat would leave a poor thermoelectric.", "The remaining notes are on the crystal's structure and ground state.", "An estimate puts this formula's other structure higher. It rests on a stored DFT result in ABINIT's r²SCAN, shifted by a fit to the scale of our DFT code's r²SCAN. Only the shift depends on a structure that a learned potential relaxed."]}, "run_times": {"this_property": ["Our DFT code, r²SCAN+SOC single point with band energies, 13 runs (12 atoms, 288 k-points): from 20 s (bands at 8 k-points) to 48 s (bands at 81 k-points) on 16 vCPUs (AMD EPYC), summing to 7.9 min.", "Gaussian-process model of a hybrid's correction to the bands, 5 runs: 1 to 2 s each on 4 vCPUs (Intel Xeon), summing to 9 s.", "Our DFT code, HSE06+SOC single point with band energies, 5 runs (12 atoms, 3×3×3 k-mesh, light settings): from 8.3 min (bands at 9 k-points) to 11 min (bands at 12 k-points) on 16 vCPUs (AMD EPYC), summing to 48 min.", "BoltzTraP2, band interpolation and Boltzmann transport (12 atoms, 13 bands, 762 irreducible k-points): 24 s on 4 vCPUs (Intel Xeon).", "BoltzTraP2, band interpolation and search for valleys (12 atoms, 13 bands, 762 irreducible k-points): 15 s on 4 vCPUs (Intel Xeon).", "Together these used 15 vCPU-hours."]}}